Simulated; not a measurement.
{"material": "amorphous Be₀.₅Si₀.₅O₁.₂₉N₀.₁₄ on Si", "family": "amorphous insulators on silicon, germanium and other cubic channels", "design": {"channel": "Si", "host": "Be", "guest": "Si", "share": 0.5, "nitrogen": 0.1}, "what": "one periodic stack of amorphous Be₀.₅Si₀.₅O₁.₂₉N₀.₁₄ and Si(001), with two interfaces", "formula": "Be30N10O91Si118", "method": "A stack is periodic, with two abrupt interfaces on Si(001), and has no native oxide, interlayer, hydrogen or fixed charge. The insulator has just enough extra anions to take the electrons of the faces' cut bonds. The insulator was melted and quenched between the faces by the learned potential PET-MAD, with every mass set to 25 u, under restraints that keep the channel whole, its back bonds free of anions, the anions apart and the film unpolarised. Then r²SCAN relaxed it for up to about eight steps at one k-point, with the channel's inner planes held, and lined up the two sides by the potentials at their atoms. The insulator's edges are medians over 6 cells of the glass alone, which PET-MAD quenched and r²SCAN relaxed. They are from PBE0 with 1/ε∞ of exact exchange, in one snapshot of PET-MAD's zero-point and 300 K vibrations. The channel's edges are HSE06's at r²SCAN's lattice, with the valence edge raised as spin–orbit coupling raises r²SCAN's. The code is our DFT code, but for the channel's lattice and spin–orbit shift and the glass's ε∞, which are VASP's.", "check_against_measurements": {"summary": "This method failed its check, against internal photoemission from one group on 12 channels and photoemission from seven groups on silicon. Between channels, a change in the insulator's conduction edge over the channel's valence edge was 0.68 eV off (root mean square), where 0.5 was allowed and predicting no change gives 0.70. A change of insulator was 0.69 eV off for electrons, against 0.64, and 0.87 for holes, against 0.92. Without silica, both were about twice as far off as predicting no change. Against internal photoemission, the conduction edges of insulators other than silica lay 0.5 eV too low on silicon, on average, and 0.5 eV too high on germanium. Barriers for holes were 0.7 eV too high on average, and Al₂O₃'s and HfO₂'s on silicon 0.9 to 2.3 eV too high. Nine of the alloy channels weren't compared, SiGe among them. The channel's gap, which the barrier for electrons subtracts, is unchecked, as are the density, the permittivity and the bonds.", "properties": {}}, "caveats": ["The potential feels no long-range field, and it sets where the ions near the interface end up, and so the interface's dipole. Melting eight pairs again in r²SCAN moved their mean barriers by up to 0.7 eV, and the standard errors leave that out.", "A stack has a gap if r²SCAN gives it over 0.3 eV at its one k-point. The others are averaged in, and the mean is unsound if they are the majority.", "By our own rule, a cell is partly crystallised if its cations' strongest Bragg peak is over half a perfect crystal's. Glassy ones have 0.15 to 0.4 of it, and some lie between.", "The hybrid's gaps of these glasses can miss those of real films by about 2 eV either way. Silica's is 9.9 eV against a measured 8.9 (Afanas'ev and Stesmans, 2000)."], "against_photoemission": "This very pair wasn't compared. In the check's Si₀.₆Hf₀.₄O₂ on Si, the insulator's conduction edge over the channel's valence edge is 0.28 eV above one group's measured value, and the barrier for holes is 1.22 eV above one group's measured value. In the check's SiO₂ on Si, the insulator's conduction edge over the channel's valence edge is 0.11 eV below the median of 3 series of measurements (whose values span 0.2 eV), and the barrier for holes is 1.13 eV above the median of 5 series of measurements (whose values span 0.5 eV). Nitrogen moves the valence edge, and this design may miss by another amount.", "this_stack": {"electron_barrier_ev": 4.173, "hole_barrier_ev": 2.99, "r2scan_gap_at_one_k_point_ev": 0.127}, "mean_of_all_stacks": {"electron_barrier_ev": 2.54, "hole_barrier_ev": 4.624, "percent_with_a_gap": 90.0}, "partly_crystallised": false, "strongest_bragg_peak_of_the_cations": 0.232, "mean_atom_of_the_channel_faces": {"bonds_to_insulator_anions": 2.0, "bonds_to_insulator_cations": 0.0, "bonds_along_the_face": 0.0, "share_with_under_four_bonds": 0.0}, "largest_force_left_ev_angstrom": 0.137, "quench_ps": 13.8, "structure_from_learned_potential": {"lattice_angstrom": [[10.88, 0.0, 0.0], [0.0, 10.88, 0.0], [0.0, 0.0, 32.436]], "sites_fractional": [["Si", 0.9809, 0.977, 0.4142], ["Si", 0.2822, 0.2707, 0.4214], ["Si", 0.9835, 0.4848, 0.4186], ["Si", 0.2633, 0.7839, 0.4182], ["Si", 0.504, 0.9554, 0.4234], ["Si", 0.7653, 0.2829, 0.4204], ["Si", 0.4842, 0.4811, 0.4227], ["Si", 0.7753, 0.7688, 0.4166], ["Si", 0.1332, 0.3752, 0.3796], ["Si", 0.3939, 0.1213, 0.3833], ["Si", 0.1257, 0.8787, 0.3721], ["Si", 0.3698, 0.623, 0.3816], ["Si", 0.6216, 0.3795, 0.3767], ["Si", 0.8686, 0.129, 0.3796], ["Si", 0.6306, 0.8664, 0.374], ["Si", 0.877, 0.6221, 0.376], ["Si", 0.002, 0.2499, 0.3374], ["Si", 0.2588, 0.0087, 0.3364], ["Si", 0.0003, 0.7479, 0.334], ["Si", 0.2501, 0.5022, 0.3364], ["Si", 0.5024, 0.2479, 0.3363], ["Si", 0.7505, 0.0028, 0.3354], ["Si", 0.4958, 0.7433, 0.3362], ["Si", 0.7478, 0.5016, 0.3349], ["Si", 0.125, 0.125, 0.2935], ["Si", 0.375, 0.375, 0.2935], ["Si", 0.125, 0.625, 0.2935], ["Si", 0.375, 0.875, 0.2935], ["Si", 0.625, 0.125, 0.2935], ["Si", 0.875, 0.375, 0.2935], ["Si", 0.625, 0.625, 0.2935], ["Si", 0.875, 0.875, 0.2935], ["Si", 0.0, 0.0, 0.2516], ["Si", 0.25, 0.25, 0.2516], ["Si", 0.0, 0.5, 0.2516], ["Si", 0.25, 0.75, 0.2516], ["Si", 0.5, 0.0, 0.2516], ["Si", 0.75, 0.25, 0.2516], ["Si", 0.5, 0.5, 0.2516], ["Si", 0.75, 0.75, 0.2516], ["Si", 0.125, 0.375, 0.2096], ["Si", 0.375, 0.125, 0.2096], ["Si", 0.125, 0.875, 0.2096], ["Si", 0.375, 0.625, 0.2096], ["Si", 0.625, 0.375, 0.2096], ["Si", 0.875, 0.125, 0.2096], ["Si", 0.625, 0.875, 0.2096], ["Si", 0.875, 0.625, 0.2096], ["Si", 0.0, 0.25, 0.1677], ["Si", 0.25, 0.0, 0.1677], ["Si", 0.0, 0.75, 0.1677], ["Si", 0.25, 0.5, 0.1677], ["Si", 0.5, 0.25, 0.1677], ["Si", 0.75, 0.0, 0.1677], ["Si", 0.5, 0.75, 0.1677], ["Si", 0.75, 0.5, 0.1677], ["Si", 0.125, 0.125, 0.1258], ["Si", 0.375, 0.375, 0.1258], ["Si", 0.125, 0.625, 0.1258], ["Si", 0.375, 0.875, 0.1258], ["Si", 0.625, 0.125, 0.1258], ["Si", 0.875, 0.375, 0.1258], ["Si", 0.625, 0.625, 0.1258], ["Si", 0.875, 0.875, 0.1258], ["Si", 0.9994, 0.9958, 0.0814], ["Si", 0.2494, 0.2497, 0.0844], ["Si", 0.9962, 0.5012, 0.0849], ["Si", 0.2504, 0.7515, 0.0818], ["Si", 0.5041, 0.0009, 0.0834], ["Si", 0.7478, 0.251, 0.0852], ["Si", 0.5032, 0.4985, 0.0834], ["Si", 0.7488, 0.7577, 0.0827], ["Si", 0.1119, 0.3661, 0.0446], ["Si", 0.3935, 0.145, 0.0435], ["Si", 0.1348, 0.8826, 0.0362], ["Si", 0.3808, 0.6233, 0.0411], ["Si", 0.6401, 0.384, 0.042], ["Si", 0.8516, 0.1126, 0.0443], ["Si", 0.6254, 0.88, 0.0379], ["Si", 0.8808, 0.6347, 0.0431], ["Si", 0.9857, 0.2235, 0.006], ["Si", 0.3061, 0.9902, 0.0039], ["Si", 0.0307, 0.721, 0.9986], ["Si", 0.2296, 0.5074, 0.0079], ["Si", 0.5308, 0.2634, 0.9962], ["Si", 0.7146, 0.0326, 0.9912], ["Si", 0.5205, 0.7313, 0.9973], ["Si", 0.7437, 0.5297, 0.0002], ["O", 0.2034, 0.3906, 0.8109], ["O", 0.8431, 0.774, 0.6724], ["O", 0.006, 0.5505, 0.4613], ["O", 0.7028, 0.2517, 0.6265], ["Be", 0.0881, 0.7008, 0.7569], ["Be", 0.8396, 0.8485, 0.9306], ["Si", 0.9018, 0.3906, 0.9346], ["N", 0.1009, 0.1862, 0.7746], ["Be", 0.0777, 0.3102, 0.8007], ["Si", 0.1135, 0.8811, 0.4883], ["O", 0.5738, 0.7345, 0.519], ["Si", 0.1552, 0.7183, 0.8417], ["O", 0.4975, 0.0303, 0.8403], ["O", 0.4889, 0.3545, 0.9554], ["O", 0.7526, 0.3679, 0.7598], ["Be", 0.7662, 0.3661, 0.4979], ["O", 0.3667, 0.5317, 0.764], ["O", 0.3585, 0.8861, 0.8948], ["Si", 0.6336, 0.0709, 0.8267], ["O", 0.2195, 0.882, 0.5772], ["O", 0.9824, 0.7154, 0.9487], ["O", 0.2213, 0.2044, 0.4616], ["Si", 0.607, 0.1953, 0.6605], ["Be", 0.7707, 0.5938, 0.9167], ["Si", 0.9008, 0.6965, 0.7084], ["Si", 0.2317, 0.5172, 0.7854], ["O", 0.0275, 0.8229, 0.5211], ["Be", 0.9189, 0.545, 0.4989], ["O", 0.119, 0.5477, 0.7544], ["O", 0.2735, 0.9884, 0.7644], ["Be", 0.0089, 0.7805, 0.5666], ["O", 0.4003, 0.8774, 0.7054], ["O", 0.0438, 0.7158, 0.8087], ["O", 0.9747, 0.3968, 0.8204], ["N", 0.0502, 0.4593, 0.9254], ["Si", 0.0976, 0.3411, 0.6383], ["O", 0.7257, 0.0242, 0.8651], ["O", 0.1069, 0.6802, 0.5841], ["O", 0.3788, 0.8747, 0.4281], ["O", 0.5414, 0.3953, 0.87], ["Si", 0.9484, 0.1045, 0.6163], ["O", 0.2254, 0.2423, 0.6414], ["Be", 0.7818, 0.5068, 0.7702], ["O", 0.1284, 0.6626, 0.8872], ["Si", 0.2312, 0.1059, 0.6187], ["O", 0.5925, 0.0493, 0.6516], ["O", 0.8878, 0.3698, 0.4225], ["O", 0.1164, 0.0805, 0.7079], ["O", 0.3076, 0.1044, 0.5747], ["O", 0.4589, 0.19, 0.901], ["O", 0.6345, 0.2224, 0.8197], ["O", 0.5805, 0.8101, 0.8684], ["Be", 0.3511, 0.2383, 0.6804], ["O", 0.3587, 0.6917, 0.57], ["O", 0.5305, 0.5963, 0.8189], ["Be", 0.4364, 0.8788, 0.9379], ["O", 0.3069, 0.3828, 0.8915], ["O", 0.9682, 0.5308, 0.5423], ["Si", 0.1266, 0.1179, 0.4866], ["Be", 0.6891, 0.9962, 0.9129], ["O", 0.3813, 0.3756, 0.4363], ["O", 0.3939, 0.8821, 0.9845], ["N", 0.9568, 0.2599, 0.6297], ["O", 0.6803, 0.2089, 0.7053], ["O", 0.0927, 0.0686, 0.6094], ["O", 0.9083, 0.8669, 0.8875], ["Si", 0.6527, 0.8445, 0.4976], ["Be", 0.0386, 0.9058, 0.8889], ["O", 0.4118, 0.7834, 0.7781], ["O", 0.8282, 0.596, 0.7377], ["Be", 0.4525, 0.7665, 0.5445], ["O", 0.2927, 0.0792, 0.9621], ["O", 0.9225, 0.251, 0.7196], ["O", 0.3225, 0.2029, 0.7244], ["O", 0.0404, 0.6438, 0.6904], ["Be", 0.1639, 0.7302, 0.6853], ["Be", 0.8341, 0.9324, 0.8554], ["O", 0.9647, 0.78, 0.7455], ["N", 0.7826, 0.9725, 0.9496], ["O", 0.1407, 0.6209, 0.994], ["Si", 0.4566, 0.3382, 0.9069], ["O", 0.4287, 0.9091, 0.5375], ["Si", 0.8191, 0.347, 0.6313], ["Be", 0.5187, 0.1077, 0.935], ["Be", 0.9507, 0.8091, 0.7905], ["Si", 0.6125, 0.7253, 0.9063], ["O", 0.073, 0.113, 0.9879], ["O", 0.6412, 0.5848, 0.893], ["O", 0.3991, 0.259, 0.8268], ["O", 0.4821, 0.8548, 0.6301], ["N", 0.2672, 0.6348, 0.8207], ["O", 0.7539, 0.4941, 0.8241], ["O", 0.773, 0.5135, 0.4945], ["Be", 0.6618, 0.6006, 0.4837], ["O", 0.2664, 0.4362, 0.9651], ["O", 0.1165, 0.4368, 0.6019], ["O", 0.9043, 0.0237, 0.7394], ["Si", 0.8755, 0.4524, 0.8508], ["Be", 0.4931, 0.9209, 0.8738], ["Si", 0.3585, 0.8771, 0.6575], ["O", 0.8208, 0.4584, 0.6005], ["O", 0.9041, 0.8451, 0.5894], ["Si", 0.7876, 0.3075, 0.7142], ["Si", 0.0166, 0.6088, 0.9133], ["O", 0.7177, 0.7388, 0.4628], ["O", 0.581, 0.9428, 0.4661], ["O", 0.2023, 0.7684, 0.7334], ["Be", 0.841, 0.9431, 0.5597], ["O", 0.8839, 0.0862, 0.5693], ["O", 0.8496, 0.3547, 0.8885], ["Si", 0.2419, 0.741, 0.5953], ["N", 0.1229, 0.988, 0.9151], ["Be", 0.8713, 0.8707, 0.637], ["O", 0.5081, 0.7463, 0.9435], ["Be", 0.2954, 0.3374, 0.8415], ["Si", 0.0041, 0.138, 0.7351], ["Si", 0.8276, 0.0302, 0.7806], ["O", 0.8802, 0.8712, 0.4263], ["N", 0.809, 0.499, 0.9539], ["O", 0.192, 0.7794, 0.4627], ["O", 0.3063, 0.0167, 0.6494], ["O", 0.8969, 0.5848, 0.8813], ["Si", 0.3209, 0.8577, 0.7463], ["O", 0.7999, 0.4062, 0.678], ["Si", 0.2387, 0.9647, 0.8806], ["Be", 0.0857, 0.5145, 0.7069], ["N", 0.6039, 0.1406, 0.9749], ["Be", 0.7527, 0.2665, 0.7949], ["O", 0.9156, 0.2765, 0.9651], ["O", 0.625, 0.6195, 0.9936], ["O", 0.475, 0.2573, 0.6616], ["Be", 0.872, 0.4374, 0.5584], ["N", 0.2524, 0.7647, 0.648], ["O", 0.8451, 0.1644, 0.8002], ["O", 0.713, 0.2732, 0.4658], ["Be", 0.5268, 0.3044, 0.833], ["O", 0.5534, 0.5453, 0.4594], ["O", 0.7525, 0.914, 0.5239], ["N", 0.0584, 0.0023, 0.4587], ["O", 0.0407, 0.1889, 0.5164], ["O", 0.8425, 0.317, 0.5337], ["Be", 0.3984, 0.1352, 0.8522], ["O", 0.8836, 0.0105, 0.647], ["O", 0.5444, 0.9778, 0.9191], ["O", 0.7484, 0.7378, 0.9278], ["Be", 0.0674, 0.5416, 0.5759], ["Si", 0.3057, 0.9729, 0.551], ["O", 0.8827, 0.9185, 0.8108], ["O", 0.15, 0.2418, 0.9258], ["Si", 0.219, 0.12, 0.7447], ["Si", 0.1528, 0.1054, 0.9459], ["O", 0.1066, 0.4022, 0.6834], ["Be", 0.9153, 0.1972, 0.5383], ["Si", 0.1883, 0.3838, 0.9268], ["O", 0.6795, 0.0052, 0.7845], ["O", 0.2124, 0.9972, 0.5089], ["Si", 0.6141, 0.9267, 0.6244], ["Be", 0.6128, 0.5277, 0.8494], ["O", 0.1531, 0.8676, 0.8523], ["Si", 0.4117, 0.6441, 0.7964], ["O", 0.27, 0.0878, 0.8579]]}, "structure_after_r2scan": {"lattice_angstrom": [[10.88, 0.0, 0.0], [0.0, 10.88, 0.0], [0.0, 0.0, 32.436]], "sites_fractional": [["Si", 0.9766, 0.9762, 0.4148], ["Si", 0.2775, 0.2679, 0.4224], ["Si", 0.9776, 0.4844, 0.4201], ["Si", 0.2582, 0.7841, 0.419], ["Si", 0.4999, 0.953, 0.4239], ["Si", 0.7598, 0.283, 0.421], ["Si", 0.4778, 0.4793, 0.4235], ["Si", 0.7715, 0.7676, 0.4172], ["Si", 0.1292, 0.3742, 0.3805], ["Si", 0.39, 0.1199, 0.3835], ["Si", 0.1228, 0.8792, 0.3721], ["Si", 0.3655, 0.6229, 0.3815], ["Si", 0.6171, 0.3799, 0.3765], ["Si", 0.8659, 0.1292, 0.3794], ["Si", 0.6273, 0.8658, 0.3741], ["Si", 0.8741, 0.622, 0.3761], ["Si", 0.0005, 0.2495, 0.3379], ["Si", 0.2577, 0.0071, 0.3367], ["Si", 0.9988, 0.747, 0.3345], ["Si", 0.2477, 0.4997, 0.3369], ["Si", 0.5, 0.2463, 0.3366], ["Si", 0.7491, 0.0012, 0.3358], ["Si", 0.4938, 0.7421, 0.3365], ["Si", 0.7466, 0.5, 0.3354], ["Si", 0.125, 0.125, 0.2935], ["Si", 0.375, 0.375, 0.2935], ["Si", 0.125, 0.625, 0.2935], ["Si", 0.375, 0.875, 0.2935], ["Si", 0.625, 0.125, 0.2935], ["Si", 0.875, 0.375, 0.2935], ["Si", 0.625, 0.625, 0.2935], ["Si", 0.875, 0.875, 0.2935], ["Si", 0.0, 0.0, 0.2516], ["Si", 0.25, 0.25, 0.2516], ["Si", 0.0, 0.5, 0.2516], ["Si", 0.25, 0.75, 0.2516], ["Si", 0.5, 0.0, 0.2516], ["Si", 0.75, 0.25, 0.2516], ["Si", 0.5, 0.5, 0.2516], ["Si", 0.75, 0.75, 0.2516], ["Si", 0.125, 0.375, 0.2096], ["Si", 0.375, 0.125, 0.2096], ["Si", 0.125, 0.875, 0.2096], ["Si", 0.375, 0.625, 0.2096], ["Si", 0.625, 0.375, 0.2096], ["Si", 0.875, 0.125, 0.2096], ["Si", 0.625, 0.875, 0.2096], ["Si", 0.875, 0.625, 0.2096], ["Si", 0.0, 0.25, 0.1677], ["Si", 0.25, 0.0, 0.1677], ["Si", 0.0, 0.75, 0.1677], ["Si", 0.25, 0.5, 0.1677], ["Si", 0.5, 0.25, 0.1677], ["Si", 0.75, 0.0, 0.1677], ["Si", 0.5, 0.75, 0.1677], ["Si", 0.75, 0.5, 0.1677], ["Si", 0.125, 0.125, 0.1258], ["Si", 0.375, 0.375, 0.1258], ["Si", 0.125, 0.625, 0.1258], ["Si", 0.375, 0.875, 0.1258], ["Si", 0.625, 0.125, 0.1258], ["Si", 0.875, 0.375, 0.1258], ["Si", 0.625, 0.625, 0.1258], ["Si", 0.875, 0.875, 0.1258], ["Si", 0.9994, 0.9961, 0.0818], ["Si", 0.249, 0.2497, 0.0846], ["Si", 0.9967, 0.5007, 0.0851], ["Si", 0.2498, 0.7512, 0.0818], ["Si", 0.5033, 0.0014, 0.0836], ["Si", 0.7483, 0.2506, 0.0856], ["Si", 0.5035, 0.4984, 0.0836], ["Si", 0.7483, 0.758, 0.0829], ["Si", 0.1112, 0.3651, 0.0444], ["Si", 0.3924, 0.1457, 0.0436], ["Si", 0.1339, 0.8835, 0.0361], ["Si", 0.3795, 0.6217, 0.0411], ["Si", 0.6406, 0.383, 0.0422], ["Si", 0.8513, 0.112, 0.0445], ["Si", 0.6237, 0.8796, 0.0379], ["Si", 0.881, 0.6345, 0.0435], ["Si", 0.9851, 0.2233, 0.0063], ["Si", 0.3046, 0.9911, 0.0044], ["Si", 0.0313, 0.7198, 0.9993], ["Si", 0.2285, 0.5059, 0.008], ["Si", 0.5314, 0.2609, 0.997], ["Si", 0.7151, 0.0299, 0.9921], ["Si", 0.5223, 0.7267, 0.9984], ["Si", 0.7457, 0.5283, 0.0011], ["O", 0.2016, 0.3861, 0.8114], ["O", 0.8396, 0.7645, 0.6727], ["O", 0.9933, 0.5503, 0.463], ["O", 0.6957, 0.2416, 0.628], ["Be", 0.0867, 0.696, 0.7576], ["Be", 0.8392, 0.8459, 0.9316], ["Si", 0.9011, 0.3893, 0.935], ["N", 0.096, 0.1852, 0.7732], ["Be", 0.0736, 0.3084, 0.8001], ["Si", 0.1066, 0.8784, 0.4893], ["O", 0.5689, 0.726, 0.5184], ["Si", 0.155, 0.7161, 0.8426], ["O", 0.4951, 0.0263, 0.8415], ["O", 0.4892, 0.3518, 0.9562], ["O", 0.7491, 0.3608, 0.7616], ["Be", 0.7551, 0.363, 0.4996], ["O", 0.3653, 0.529, 0.7648], ["O", 0.3569, 0.8853, 0.8968], ["Si", 0.6317, 0.0651, 0.8279], ["O", 0.2136, 0.8741, 0.5771], ["O", 0.9801, 0.7147, 0.9497], ["O", 0.2159, 0.2016, 0.4625], ["Si", 0.5961, 0.1904, 0.6617], ["Be", 0.7697, 0.5924, 0.9173], ["Si", 0.8982, 0.6883, 0.709], ["Si", 0.2306, 0.5134, 0.7863], ["O", 0.0198, 0.8192, 0.5216], ["Be", 0.9066, 0.5417, 0.501], ["O", 0.1177, 0.5431, 0.7552], ["O", 0.2704, 0.987, 0.7624], ["Be", 0.002, 0.7745, 0.567], ["O", 0.397, 0.8691, 0.7044], ["O", 0.0441, 0.7135, 0.8094], ["O", 0.9711, 0.3953, 0.8203], ["N", 0.0489, 0.4578, 0.9259], ["Si", 0.0886, 0.3344, 0.6391], ["O", 0.724, 0.0165, 0.8661], ["O", 0.1005, 0.6739, 0.5839], ["O", 0.3742, 0.8737, 0.4286], ["O", 0.5399, 0.3926, 0.8707], ["Si", 0.941, 0.0973, 0.617], ["O", 0.2167, 0.2362, 0.641], ["Be", 0.779, 0.5001, 0.7712], ["O", 0.1251, 0.6626, 0.8881], ["Si", 0.2228, 0.0988, 0.6191], ["O", 0.5818, 0.0432, 0.6546], ["O", 0.8814, 0.37, 0.4221], ["O", 0.1092, 0.077, 0.7071], ["O", 0.3012, 0.0966, 0.5754], ["O", 0.459, 0.1867, 0.9019], ["O", 0.6352, 0.2169, 0.8219], ["O", 0.5745, 0.8054, 0.8694], ["Be", 0.3412, 0.2368, 0.6788], ["O", 0.3517, 0.6831, 0.5693], ["O", 0.5291, 0.5957, 0.8194], ["Be", 0.4357, 0.8767, 0.9395], ["O", 0.3062, 0.3787, 0.892], ["O", 0.9582, 0.5249, 0.5438], ["Si", 0.1213, 0.1146, 0.4878], ["Be", 0.6884, 0.9928, 0.9141], ["O", 0.3765, 0.373, 0.4366], ["O", 0.3918, 0.8828, 0.9855], ["N", 0.949, 0.2527, 0.63], ["O", 0.6643, 0.208, 0.707], ["O", 0.0849, 0.061, 0.6092], ["O", 0.9082, 0.8629, 0.8885], ["Si", 0.6474, 0.8395, 0.4981], ["Be", 0.0384, 0.901, 0.8897], ["O", 0.4063, 0.7814, 0.7783], ["O", 0.8271, 0.5867, 0.7381], ["Be", 0.4459, 0.7586, 0.5445], ["O", 0.291, 0.0802, 0.9625], ["O", 0.9093, 0.2399, 0.7194], ["O", 0.3146, 0.2034, 0.723], ["O", 0.0379, 0.636, 0.6909], ["Be", 0.1601, 0.723, 0.6858], ["Be", 0.8334, 0.9265, 0.8562], ["O", 0.9614, 0.7722, 0.7461], ["N", 0.7831, 0.9698, 0.9506], ["O", 0.1408, 0.6194, 0.9931], ["Si", 0.4558, 0.3348, 0.9077], ["O", 0.4217, 0.9007, 0.5368], ["Si", 0.8105, 0.3384, 0.6326], ["Be", 0.5187, 0.1047, 0.9358], ["Be", 0.9486, 0.8033, 0.791], ["Si", 0.6101, 0.722, 0.9072], ["O", 0.0714, 0.1125, 0.9883], ["O", 0.6392, 0.5815, 0.894], ["O", 0.3994, 0.2557, 0.8274], ["O", 0.474, 0.8533, 0.628], ["N", 0.2662, 0.6306, 0.8218], ["O", 0.7513, 0.4924, 0.8248], ["O", 0.7612, 0.5103, 0.4969], ["Be", 0.6493, 0.5999, 0.4869], ["O", 0.2657, 0.4344, 0.9653], ["O", 0.1078, 0.4315, 0.603], ["O", 0.9014, 0.0152, 0.7404], ["Si", 0.8733, 0.451, 0.8513], ["Be", 0.4911, 0.9184, 0.8754], ["Si", 0.3519, 0.8705, 0.6569], ["O", 0.81, 0.4494, 0.6016], ["O", 0.8972, 0.8375, 0.5902], ["Si", 0.7766, 0.3013, 0.7154], ["Si", 0.0141, 0.6074, 0.9143], ["O", 0.714, 0.737, 0.463], ["O", 0.5764, 0.9387, 0.4666], ["O", 0.1985, 0.7642, 0.7334], ["Be", 0.8328, 0.9365, 0.5614], ["O", 0.8761, 0.0798, 0.5701], ["O", 0.8488, 0.3531, 0.8889], ["Si", 0.2362, 0.733, 0.5953], ["N", 0.1208, 0.9854, 0.9162], ["Be", 0.8659, 0.8622, 0.6379], ["O", 0.5065, 0.7432, 0.945], ["Be", 0.2943, 0.3323, 0.8419], ["Si", 0.9976, 0.1323, 0.735], ["Si", 0.8252, 0.0235, 0.7817], ["O", 0.876, 0.8705, 0.4259], ["N", 0.809, 0.4979, 0.9544], ["O", 0.1852, 0.7775, 0.463], ["O", 0.2969, 0.0096, 0.65], ["O", 0.8949, 0.5833, 0.8818], ["Si", 0.3171, 0.8545, 0.7456], ["O", 0.7904, 0.399, 0.6789], ["Si", 0.2374, 0.9636, 0.882], ["Be", 0.0808, 0.5069, 0.7081], ["N", 0.6043, 0.1381, 0.9758], ["Be", 0.753, 0.2597, 0.7967], ["O", 0.9136, 0.2749, 0.9656], ["O", 0.6263, 0.6168, 0.9942], ["O", 0.4647, 0.2531, 0.6595], ["Be", 0.8631, 0.4301, 0.56], ["N", 0.2478, 0.7561, 0.6478], ["O", 0.8449, 0.157, 0.8015], ["O", 0.7046, 0.2731, 0.4659], ["Be", 0.5273, 0.3002, 0.8341], ["O", 0.5453, 0.544, 0.4602], ["O", 0.7453, 0.9084, 0.525], ["N", 0.0528, 0.0001, 0.4594], ["O", 0.0342, 0.1847, 0.5174], ["O", 0.8344, 0.3109, 0.5342], ["Be", 0.3969, 0.1319, 0.8527], ["O", 0.8772, 0.0025, 0.6477], ["O", 0.5445, 0.9747, 0.9205], ["O", 0.7462, 0.7362, 0.9283], ["Be", 0.0587, 0.5358, 0.577], ["Si", 0.3001, 0.9657, 0.5516], ["O", 0.879, 0.9107, 0.8115], ["O", 0.1472, 0.24, 0.9258], ["Si", 0.2129, 0.1184, 0.7433], ["Si", 0.151, 0.1041, 0.9462], ["O", 0.0974, 0.3934, 0.6845], ["Be", 0.9083, 0.1917, 0.5397], ["Si", 0.1869, 0.3818, 0.9272], ["O", 0.6766, 0.0005, 0.7855], ["O", 0.2058, 0.9931, 0.5097], ["Si", 0.6069, 0.9254, 0.6254], ["Be", 0.6112, 0.5263, 0.8499], ["O", 0.1543, 0.8652, 0.8533], ["Si", 0.4097, 0.6422, 0.7969], ["O", 0.2678, 0.0863, 0.8588]]}, "definitions": "The barrier for holes is the channel's valence edge less the insulator's, and that for electrons is the insulator's conduction edge less the channel's. By our own rule, the glass's valence edge passes over one filled level for every 20 anions, which in oxides usually puts it 0.2 to 0.7 eV under the highest, and with nitrogen can put it further. Its conduction edge passes over up to as many empty levels that are spread over fewer than ten atoms.", "run_times": ["r²SCAN and HSE06 on the channel's crystal in our DFT code (8 atoms): 26 s on 16 vCPUs (Intel Xeon).", "melt, quench and vibrations of the glass with PET-MAD, 6 runs (131 atoms): 1,897 to 3,023 s each on 4 vCPUs (AMD EPYC, Intel Xeon).", "r²SCAN relaxation of the glass in our DFT code, 6 runs (131 atoms): 101 to 487 s each on 16 vCPUs (AMD EPYC, Intel Xeon).", "levels of the glass in our DFT code, once with HSE06 and twice with dielectric-dependent PBE0, 6 runs (131 atoms): 268 to 465 s each on 16 vCPUs (AMD EPYC, Intel Xeon).", "melt and quench of the insulator on the channel with PET-MAD, 10 runs (249 atoms): 627 to 3,431 s each on 16 vCPUs (AMD EPYC, Intel Xeon).", "r²SCAN relaxation of the stack in our DFT code, 10 runs (249 atoms): 78 to 271 s each on 16 vCPUs (AMD EPYC, Intel Xeon)."]}